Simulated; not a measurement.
{"formula": "CdSnAsP", "space_group": "Cc", "property": "phonon spectrum", "method": {"name": "harmonic phonons by finite displacements in r²SCAN+rVV10", "program": "The DFT code for the forces and phonopy 4.13 for the dynamical matrices, with our own scripts for the force constants, their interpolation and the sums", "known_error": "In our tests of r²SCAN on insulators without moments, the highest optical frequency at Γ, without any longitudinal shift, was typically 1.3% from the measured one (91 crystals) and the entropy at 298 K 1.2% (62), with nine in ten within about 6 and 4%, but one soft polar mode was 30% too low. Those tests had phonopy's usual interpolation, and not this one, which hasn't been tested against measurement. It's least sure for the softest sound waves, which it can make too stiff or too soft, and so for the displacements, above all in layers, chains or molecules."}, "notes": ["The force constants are from frozen waves at 6 distinct wavevectors, on a superlattice that is at least 12 Å across.", "The LO–TO splitting is from Born charges and ε∞ found by perturbation theory with r²SCAN.", "The optical frequencies at Γ are without the shift of the longitudinal modes.", "The sums over the modes are given whether or not the crystal survives to each temperature, and leave out anharmonicity and thermal expansion.", "An instability between the calculated wavevectors could be missed, as could a weak one to a uniform strain.", "The Debye temperature is that of a Debye spectrum with the same mean frequency, and can lie far from the usual one, which rests on the sound waves.", "Wavevectors q are in the reciprocal axes of the conventional cell. After ≡ comes the shortest equivalent one.", "The values leave out spin–orbit coupling."], "caution": "The crystal's structure or ground state is in some doubt; see the notes after the results.", "structure": {"cell": {"a": 8.501, "b": 8.502, "c": 7.228, "beta": 125.65}, "sites": [["Cd", "4a", 0, 0.1354, 0], ["Sn", "4a", 0.0113, 0.3777, 0.5008], ["As", "4a", 0.1341, 0.1243, 0.7497], ["P", "4a", 0.1296, 0.3808, 0.2514]], "relaxed_in": "r²SCAN+rVV10", "starting_structure": "a calculated one from the Open Quantum Materials Database"}, "values": {"has_imaginary_modes": false, "highest_frequency_cm-1": 346, "optical_frequencies_at_gamma_cm-1": [49, 49, 68, 71, 84, 85, 141, 141, 169, 190, 194, 204, 215, 224, 232, 281, 284, 300, 321, 327, 335], "highest_longitudinal_frequency_at_gamma_cm-1": 346, "frequencies_at_zone_boundary_cm-1": {"q = (1, 0, 0) ≡ (0, 1, 0)": [40, 44, 44, 46, 51, 54, 75, 79, 125, 126, 147, 154, 189, 192, 210, 221, 227, 231, 279, 285, 310, 320, 328, 333], "q = (1, 0, 1/2)": [42, 42, 45, 45, 53, 53, 77, 77, 126, 126, 150, 150, 191, 191, 214, 214, 229, 229, 284, 284, 312, 312, 332, 332], "q = (0, 0, 1/2)": [43, 43, 51, 51, 57, 57, 60, 60, 110, 110, 157, 157, 194, 194, 216, 216, 231, 231, 286, 286, 313, 313, 334, 334], "q = (1/2, 1/2, 1/2)": [45, 49, 56, 61, 63, 70, 79, 83, 112, 114, 138, 143, 188, 191, 208, 218, 228, 231, 282, 285, 314, 320, 333, 338], "q = (1/2, 1/2, 0)": [47, 49, 56, 59, 64, 68, 82, 83, 109, 113, 137, 145, 188, 192, 210, 217, 227, 231, 283, 286, 310, 324, 331, 336]}, "dispersion_cm-1": {"(ζ, 0, 0)": {"ζ = 0": [0, 0, 0, 49, 49, 68, 71, 84, 85, 141, 142, 169, 190, 194, 205, 215, 224, 239, 281, 290, 310, 321, 327, 335], "ζ = 1/4*": [23, 24, 48, 53, 54, 64, 68, 82, 82, 141, 143, 160, 190, 193, 209, 215, 225, 237, 282, 288, 311, 321, 328, 335], "ζ = 1/2*": [38, 38, 49, 53, 58, 69, 78, 79, 99, 136, 141, 149, 189, 192, 212, 216, 228, 232, 284, 284, 311, 320, 329, 335], "ζ = 3/4*": [41, 43, 49, 54, 56, 59, 71, 76, 126, 130, 138, 150, 189, 192, 210, 221, 227, 231, 280, 285, 311, 320, 329, 334], "ζ = 1": [40, 44, 44, 46, 51, 54, 75, 79, 125, 126, 147, 154, 189, 192, 210, 221, 227, 231, 279, 285, 310, 320, 328, 333]}, "(0, ζ, 0)": {"ζ = 0": [0, 0, 0, 49, 49, 68, 71, 84, 85, 141, 142, 169, 191, 193, 204, 215, 228, 232, 284, 287, 300, 326, 334, 335], "ζ = 1/4*": [18, 25, 41, 48, 54, 65, 72, 82, 85, 140, 141, 165, 191, 193, 205, 216, 228, 232, 284, 286, 302, 326, 334, 335], "ζ = 1/2*": [33, 45, 47, 53, 61, 72, 76, 79, 84, 137, 141, 157, 189, 192, 206, 217, 228, 232, 283, 285, 306, 325, 332, 334], "ζ = 3/4*": [43, 44, 47, 52, 57, 59, 69, 83, 105, 136, 145, 153, 189, 192, 208, 220, 227, 231, 280, 285, 309, 322, 330, 334], "ζ = 1": [40, 44, 44, 46, 51, 54, 75, 79, 125, 126, 147, 154, 189, 192, 210, 221, 227, 231, 279, 285, 310, 320, 328, 333]}, "(0, 0, ζ)": {"ζ = 0": [0, 0, 0, 49, 49, 68, 71, 84, 85, 141, 141, 169, 190, 198, 204, 215, 224, 235, 281, 293, 300, 321, 327, 342], "ζ = 1/8*": [16, 16, 29, 49, 49, 66, 69, 80, 81, 144, 144, 164, 190, 198, 205, 216, 224, 235, 281, 292, 301, 320, 328, 341], "ζ = 1/4*": [31, 31, 48, 48, 56, 64, 65, 72, 74, 147, 150, 153, 191, 197, 208, 218, 226, 234, 282, 291, 305, 319, 329, 340], "ζ = 3/8*": [41, 42, 48, 48, 57, 60, 64, 64, 86, 131, 155, 155, 193, 196, 212, 218, 228, 233, 284, 289, 308, 316, 331, 337], "ζ = 1/2": [43, 43, 51, 51, 57, 57, 60, 60, 110, 110, 157, 157, 194, 194, 216, 216, 231, 231, 286, 286, 313, 313, 334, 334]}}, "density_of_states": {"bin_width_cm-1": 20, "percent_of_modes": [0, 2, 17, 12, 4, 2, 6, 7, 0, 8, 8, 9, 0, 0, 8, 6, 10, 0]}, "mean_frequency_cm-1": 172, "mean_frequency_by_element_cm-1": {"Cd": 99, "Sn": 135, "As": 171, "P": 283}, "debye_temperature_of_the_mean_frequency_K": 329, "widest_gap_cm-1": 40, "branch_groups": [{"branches": 12, "range_cm-1": [0, 169], "kinetic_energy_percent": {"Cd": 43, "Sn": 37, "As": 15}}, {"branches": 6, "range_cm-1": [187, 239], "kinetic_energy_percent": {"As": 70, "Sn": 19}}, {"branches": 2, "range_cm-1": [279, 293], "kinetic_energy_percent": {"P": 88}}, {"branches": 4, "range_cm-1": [300, 346], "kinetic_energy_percent": {"P": 87, "Sn": 11}}], "zero_point_energy_meV_per_atom": 31.9, "vibrational_free_energy_meV_per_atom": {"50 K": 31, "100 K": 26, "200 K": 4, "298 K": -29, "600 K": -170, "1000 K": -418}, "vibrational_entropy_J_per_K_mol_atoms": {"50 K": 5.9, "100 K": 14.2, "200 K": 27.1, "298 K": 36.1, "600 K": 52.8, "1000 K": 65.4}, "isochoric_heat_capacity_J_per_K_mol_atoms": {"50 K": 8.7, "100 K": 15.5, "200 K": 21.4, "298 K": 23.2, "600 K": 24.5, "1000 K": 24.8}, "isochoric_specific_heat_at_298_K_J_per_g_K": 0.275, "mean_on_site_force_constant_N_per_m": {"Cd": 92, "Sn": 174, "As": 149, "P": 157}, "rms_displacement_along_one_axis_at_298_K_Å": {"Cd": 0.127, "Sn": 0.101, "As": 0.105, "P": 0.103}, "rms_displacement_along_one_axis_at_0_K_Å": {"Cd": 0.046, "Sn": 0.039, "As": 0.043, "P": 0.051}, "rms_displacement_by_axis_at_298_K_Å": {"Cd": {"a": 0.126, "b": 0.126, "c": 0.13}, "Sn": {"a": 0.102, "b": 0.103, "c": 0.098}, "As": {"a": 0.104, "b": 0.103, "c": 0.111}, "P": {"a": 0.103, "b": 0.104, "c": 0.099}}}, "ground_state": {"method": "r²SCAN+rVV10", "program": "dft", "energy_above_hull_meV_per_atom": 2, "magnetic_order": "none"}, "notes_on_the_results": {"notes": ["For the interpolation, each force constant, apart from the dipoles' part, which is summed by Ewald's method, is shared among its pair's periodic images, with weights that fall as the seventh power of their distance, and the shares are then adjusted to meet Born and Huang's conditions of rotational invariance and zero stress. That leaves the modes at the superlattice's own wavevectors as they were calculated.", "The zone's boundary is listed only where a wave doubles the cell. The softest mode there has 60% of its kinetic energy on Cd, 26% on As and 11% on Sn. Cd moves furthest.", "The dispersion's lines are in the reciprocal axes of the conventional cell, and run from Γ up to the wave that doubles the primitive cell. A point with * is interpolated, which is least sure for the lowest branches, and can make a real mode imaginary, or an imaginary one real. At ζ = 0 the longitudinal modes have their shift for that direction.", "The remaining notes are on the crystal's structure and ground state.", "In r²SCAN+rVV10, a gap as narrow as this crystal's is often half the real one, or less."]}, "run_times": {"this_property": ["r²SCAN+rVV10 single point, 111 runs: from 15 s (8 atoms, 256 k-points) to 62 s (16 atoms, 128 k-points) on 16 vCPUs (AMD EPYC), summing to 58 min.", "r²SCAN DFPT permittivity and Born charges with their ground state (8 atoms, 180 k-points, further k-points of its own for the field's response): 2.5 min on 16 vCPUs (AMD EPYC).", "phonopy, phonon spectrum and thermal properties from given force constants (8 atoms): 3 s on 4 vCPUs (Intel Xeon).", "phonopy, phonon spectrum and thermal properties from given force constants (8 atoms): 7 s on 1 vCPU (Intel Xeon).", "phonopy, phonon density of states from given force constants (8 atoms): 2 s on 1 vCPU (Intel Xeon).", "phonopy, phonon dispersion from given force constants (8 atoms): 1 s on 1 vCPU (Intel Xeon).", "Together these used 16 vCPU-hours."]}}